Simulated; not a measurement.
{"formula": "LiF", "space_group": "Fm-3m", "property": "the optical frequencies, with the atoms that move in each", "method": {"name": "lattice dynamics at Γ, starting from the crystal as relaxed in PBE", "program": "our DFT code", "run_in": "PBE", "as_run": ["Our DFT code calculated the vibrations at Γ by perturbation theory in PBE, for the relaxed crystal."], "in_general": "The harmonic frequencies at the zone centre of the primitive cell are calculated in the ground state's own method and magnetic order, for a metal or an insulator. They leave out the longitudinal shift, anharmonicity and the rest of the zone, so they can't show that a crystal is stable. Against 15 or more crystals' measurements, r²SCAN's and HSE06's highest frequency was typically 2 or 3% off, more if soft. Our DFT code gives the force constants, or VASP the forces on displaced atoms, from which our own scripts take them. The scripts impose the crystal's symmetry and the acoustic sum rule, and find the modes."}, "notes": ["Our DFT code calculated the vibrations at Γ by perturbation theory in PBE, for the relaxed crystal."], "values": {"lowest_optical_vibration_at_Γ_in_cm⁻¹": 266, "highest_vibration_at_Γ_without_the_longitudinal_shift_in_cm⁻¹": 266}, "structure": {"cell": {"a": 4.068}, "sites": [["Li", "4a", 0, 0, 0], ["F", "4b", 0.5, 0.5, 0.5]], "relaxed_in": "PBE", "starting_structure": "a measured one from the Crystallography Open Database"}, "notes_on_the_results": {"notes": ["Optical vibrations at Γ in cm⁻¹: 266 (×3). Its kinetic energy is 73% Li and 27% F. In a polar crystal these are the transverse frequencies.", "Each element's frequency in cm⁻¹, if one of its atoms moved in every primitive cell, all in step, with the other atoms held, as a root mean square over sites and directions: Li 228 and F 138. That leaves out the forces between an atom and its own copies, the nearest 2.9 Å away, so an atom that moved alone could be far faster. The root mean square of all the frequencies at Γ, with the three acoustic ones as zero, is 188 cm⁻¹."]}, "run_times": {"this_calculation": ["Our DFT code, PBE DFPT Γ-point phonons with their ground state (2 atoms, 8×8×8 k-mesh): 4 s on 4 vCPUs (Intel Xeon)."]}}